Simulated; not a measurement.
{"formula": "CsIn2CrF6", "space_group": "Pnnm", "property": "band gap", "method": {"name": "HSE06, without phonons or spin–orbit coupling", "program": "dft", "known_error": "In our tests on 44 magnetic insulators of 3d metals, HSE06 missed the measured gap, mostly an edge of absorption, by 0.7 eV on average, and was usually too wide."}, "notes": ["The least direct gap is taken within one spin.", "Excitations within a partly filled d shell can absorb light far below this gap.", "HSE06 with spin–orbit coupling isn't set up here for magnets.", "Spin–orbit coupling, which is left out, may change this gap.", "The remaining notes are on the crystal's structure and ground state.", "r²SCAN+U can choose the wrong magnetic order, or give one to a crystal that really has none."], "caution": "The crystal's structure or ground state is in some doubt; see the notes after the results.", "structure": {"cell": {"a": 7.348, "b": 9.185, "c": 5.898}, "sites": [["Cs", "2a", 0, 0, 0], ["In", "4g", 0.4386, 0.2375, 0], ["Cr", "2c", 0, 0.5, 0], ["F", "4g", 0.1218, 0.3141, 0], ["F", "8h", 0.1602, 0.5676, 0.2367]], "relaxed_in": "r²SCAN+U (U = 1 eV on Cr)", "starting_structure": "a calculated one from the Alexandria database"}, "values": {"band_gap_eV": 3.74, "gap_type": "between opposite spins", "valence_top_at": "Γ", "conduction_bottom_at": "Γ", "least_direct_gap_eV": 3.76, "least_direct_gap_at": "Γ", "band_gap_with_spin_orbit_eV": null, "sizes_of_the_largest_moments_within_atomic_spheres_μB": {"Cr": 2.45}}, "ground_state": {"method": "r²SCAN+U", "program": "dft", "energy_above_hull_meV_per_atom": 56, "band_gap_eV": 2.91, "magnetic_order": "ferromagnetic", "kind_of_order_is_decided_in_this_method": false}, "notes_on_the_results": {"notes": ["The valence top is in the minority spin, and the conduction bottom in the other.", "The remaining notes are on the crystal's structure and ground state.", "The crystal's relaxation began in space group P2_1/c with 20 atoms in the primitive cell, and ended within 0.03 Å of the higher symmetry of space group Pnnm.", "The magnetic order is undecided, since the lowest states are too close to rank with confidence.", "The gap depends on the order: in r²SCAN+U and on the same k-points, another state, with opposed spins and no net moment, has a gap that is 0.19 eV wider."]}, "run_times": {"this_property": ["HSE06 single point with band energies (20 atoms, 24 k-points, bands at 6 k-points, spin-polarised): 34 s on 16 vCPUs (AMD EPYC)."]}}